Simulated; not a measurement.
{"formula": "C2H8AuBrN4S2", "space_group": "C2/c", "property": "relaxed structure and formation energy", "method": {"name": "r²SCAN+rVV10", "program": "dft", "known_error": "On molecular and organic crystals with hydrogen in our tests, none with a Hubbard U, it put 14 formation energies 0.1 eV per atom below their measured enthalpies, and made volumes 5% too small, on average. Its competing phases and elements may have used any of our builds. Put on one zero, their energies agreed within 0.13 meV per atom in nine of ten, but about one magnetic run in fifty ended in another state."}, "notes": ["The values with spin–orbit coupling rest on a further run, with no atom moved. All the others leave it out.", "The hull is built from a list of measured and predicted phases of these elements, in the same method. Most of those were relaxed by a learned potential and then loosely by DFT, which in a few left the potential's cell as it was.", "In our tests the cohesive energies of 22 transition metals missed by 0.4 eV per atom on average, and a compound carries its elements' errors in proportion.", "The formation energy leaves out zero-point energy, which matters with so much hydrogen, and in our tests those of compounds rich in N–H bonds lay 0.06 to 0.19 eV per atom below their measured enthalpies.", "The cohesive energy is relative to free atoms, and not to free molecules.", "An organic compound can lie far above the hull and still keep, since its bonds change only over high barriers.", "The groups are judged by their atoms' distances, and leave out bonds to metals.", "A label such as N1 counts that element's sites, in the structure's order.", "The formation energy is relative to fcc Au, graphite, N₂ molecules, H₂ molecules, orthorhombic S₈ and solid Br₂.", "Our list of phases has no other structure of this formula, so none was compared.", "In a crystal of molecules, the gap in r²SCAN+rVV10 was typically 35 to 45% narrower than by G₀W₀ in our tests.", "With spin–orbit coupling a gap in r²SCAN+rVV10 is usually too narrow, so it needn't be nearer the real one than the gap without."], "structure": {"cell": {"a": 8.613, "b": 16.118, "c": 6.469, "beta": 98.06}, "sites": [["Au", "4a", 0, 0, 0], ["C", "8f", 0.2414, 0.1375, 0.206], ["N", "8f", 0.1823, 0.4298, 0.718], ["N", "8f", 0.2127, 0.2889, 0.7165], ["H", "8f", 0.1024, 0.4254, 0.5864], ["H", "8f", 0.1213, 0.284, 0.5997], ["H", "8f", 0.2141, 0.4866, 0.7746], ["H", "8f", 0.2219, 0.2623, 0.2418], ["S", "8f", 0.0888, 0.1343, 0.003], ["Br", "4e", 0, 0.3689, 0.25]], "relaxed_in": "r²SCAN+rVV10", "before_relaxation": {"source": "a measured one from the Crystallography Open Database", "space_group": "C2/c", "cell": {"a": 8.703, "b": 16.025, "c": 6.799, "beta": 100.83}, "sites": [["Au", "4a", 0, 0, 0], ["C", "8f", 0.2384, 0.135, 0.2159], ["N", "8f", 0.1857, 0.4284, 0.7099], ["N", "8f", 0.2151, 0.2852, 0.7113], ["H", "8f", 0.1107, 0.4235, 0.5997], ["H", "8f", 0.1391, 0.2803, 0.6021], ["H", "8f", 0.2059, 0.4784, 0.7692], ["H", "8f", 0.2384, 0.2607, 0.2287], ["S", "8f", 0.0886, 0.1346, 0], ["Br", "4e", 0, 0.3716, 0.25]]}}, "values": {"formation_energy_eV_per_atom": -0.288, "energy_above_hull_meV_per_atom": 49, "cohesive_energy_eV_per_atom": 3.88, "band_gap_eV": 3.18, "gap_is_direct": true, "least_direct_gap_eV": 3.18, "density_g_per_cm3": 3.21, "volume_Å3_per_atom": 12.35, "magnetic_order": "none", "formation_energy_with_spin_orbit_eV_per_atom": -0.285, "band_gap_with_spin_orbit_eV": 2.96, "least_direct_gap_with_spin_orbit_eV": 2.96, "covalent_groups_of_non_metals_per_formula_unit": {"CH4N2S": 2}, "dimensions_of_bonding": 0, "is_polar": false, "nearest_neighbours_Å": {"N–H": 1.01, "C–N": 1.33, "C–S": 1.72, "Au–S": 2.3, "H–Br": 2.41}, "neighbours": {"Au": "2 S at 2.30 Å (180° apart)", "C": "2 N at 1.33 Å (119° apart) and 1 S at 1.72 Å", "N1 and N2": "2 H at 1.01 to 1.02 Å (119° apart) and 1 C at 1.33 Å", "H1": "1 N at 1.02 Å, facing 1 Br at 2.41 Å (N–H···Br 154°)", "H2 and H4": "1 N at 1.01 Å, facing 1 Br at 2.58 to 2.72 Å (N–H···Br 138 to 157°)", "H3": "1 N at 1.01 Å, facing 1 Br at 2.96 Å (N–H···Br 124°)", "S": "1 C at 1.72 Å and 1 Au at 2.30 Å (C–S–Au 105°)", "Br": "2 H at 2.41 Å (136° apart)"}, "shortest_distances_of_other_pairs_Å": {"Au–Au": 3.23}, "lowest_mixture_of_other_formulas": [{"formula": "NH4Br", "space_group": "P-43m", "share_of_atoms": 0.333, "formation_energy_eV_per_atom": -0.6, "structure_is_from": "the Materials Project"}, {"formula": "C3H6N6", "space_group": "P2_1/c", "share_of_atoms": 0.333, "formation_energy_eV_per_atom": -0.23}, {"formula": "(NH4)2S5", "space_group": "P2_1/c", "share_of_atoms": 0.167, "formation_energy_eV_per_atom": -0.3, "structure_is_from": "the Materials Project"}, {"formula": "AuS", "space_group": "C2/m", "share_of_atoms": 0.111, "formation_energy_eV_per_atom": -0.089, "structure_is_from": "our own calculations"}, {"formula": "C", "share_of_atoms": 0.044}, {"formula": "N2", "space_group": "P4_2/mnm", "share_of_atoms": 0.011, "formation_energy_eV_per_atom": -0.047, "structure_is_from": "the Materials Project"}], "energy_above_that_mixture_meV_per_atom": 49}, "measured": ["Measured at an unlisted temperature: a = 8.703 Å, b = 16.025 Å, c = 6.799 Å and β = 100.83° (Porter et al., Acta Crystallographica C, 1992; COD 2000506). The relaxed volume is 4.5% smaller. In the measured cell, the relaxed fractional coordinates put every atom but H within 0.09 Å of its measured place, and every H within 0.19 Å. A measured place of H is often rough, above all where it was found with X-rays, which hardly see H and put it too near the atom that it is bonded to.", "Measured: volume 12.94 Å³/atom (diffraction)."], "notes_on_the_results": {"notes": ["DFT reaches this structure both by itself and after a learned potential has taken the relaxation's first steps. No distortion of lower symmetry was looked for, except any that an order of spins or orbitals brings, so the crystal may be unstable against one.", "The strongest bonds, judged by their lengths, form separate AuC₂N₄H₈S₂ groups and single Br atoms, and the shortest contact between those is H–Br at 2.41 Å. Between atoms other than H it is N–N at 3.21 Å.", "The relaxed crystal is itself among the listed phases, one from the Materials Project, and the Materials Project or the COD lists a sample in its space group.", "No moments survive from a start with parallel spins.", "The band gap is direct, at Γ."]}, "run_times": {"relaxation_and_ground_state": ["The learned potential PET-MAD, first guess at the structure, which DFT may not use (36 atoms): 25 s on 4 vCPUs (Intel Xeon).", "r²SCAN+rVV10 single point, 2 runs (36 atoms, 24 k-points, spin-polarised): 9 to 13 s each on 16 vCPUs (AMD EPYC).", "r²SCAN+rVV10 single point (36 atoms, 16 k-points): 16 s on 4 vCPUs (AMD EPYC).", "r²SCAN+rVV10 relaxation, 4 runs (36 atoms): from 9 s (24 k-points, 2 steps) to 19 s (24 k-points, 10 steps) on 16 vCPUs, summing to 58 s.", "r²SCAN+rVV10 single point with band energies, 2 runs (36 atoms, 24 k-points): 8 s (bands at 13 k-points) and 17 s (bands at 67 k-points) on 16 vCPUs (AMD EPYC).", "r²SCAN+rVV10+SOC single point with band energies, 2 runs (36 atoms, 16 k-points): 15 s (bands at 10 k-points) and 26 s (with a search for the band edges over many further k-points) on 16 vCPUs (AMD EPYC).", "Together these used 42 vCPU-minutes."]}}